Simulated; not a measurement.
{"formula": "Sr3Ga2P4", "space_group": "C2/c", "property": "relaxed structure and formation energy", "method": {"name": "r²SCAN", "program": "dft", "known_error": "On compounds other than oxides and halides in our tests, it missed measured formation enthalpies by 0.06 eV per atom and volumes by 1.6% on average. Its competing phases and elements may have used any of our builds. Put on one zero, their energies agreed within 0.13 meV per atom in nine of ten, but about one magnetic run in fifty ended in another state."}, "notes": ["A learned potential took the relaxation's first steps, and DFT finished it. No distortion of lower symmetry was looked for, except any that an order of spins or orbitals brings, so the crystal may be unstable against one.", "The hull is built from a list of measured and predicted phases of these elements, in the same method. Most of those were relaxed by a learned potential and then loosely by DFT, which in a few left the potential's cell as it was.", "A label such as Sr1 counts that element's sites, in the structure's order.", "The gap in r²SCAN is typically 20 to 30% too narrow, by our tests."], "structure": {"cell": {"a": 13.201, "b": 10.219, "c": 6.661, "beta": 90.41}, "sites": [["Sr", "4e", 0, 0.1003, 0.25], ["Sr", "8f", 0.1235, 0.3712, 0.5393], ["Ga", "8f", 0.2037, 0.1205, 0.9174], ["P", "8f", 0.1194, 0.3231, 0.0224], ["P", "8f", 0.1581, 0.0817, 0.5757]], "relaxed_in": "r²SCAN", "before_relaxation": {"source": "a calculated one from the Materials Project", "space_group": "C2/c", "cell": {"a": 13.217, "b": 10.223, "c": 6.66, "beta": 90.4}, "sites": [["Sr", "4e", 0, 0.1001, 0.25], ["Sr", "8f", 0.1232, 0.3714, 0.539], ["Ga", "8f", 0.2036, 0.1204, 0.9171], ["P", "8f", 0.1198, 0.323, 0.0231], ["P", "8f", 0.1584, 0.0817, 0.5755]]}}, "values": {"formation_energy_eV_per_atom": -1.054, "energy_above_hull_meV_per_atom": 0, "cohesive_energy_eV_per_atom": 3.79, "band_gap_eV": 1.43, "gap_is_direct": false, "least_direct_gap_eV": 1.52, "density_g_per_cm3": 3.89, "volume_Å3_per_atom": 24.96, "magnetic_order": "none", "dimensions_of_bonding": 3, "is_polar": false, "nearest_neighbours_Å": {"Ga–P": 2.38, "Sr–P": 3.0}, "neighbours": {"Sr1": "6 P (2 at 3.01, 2 at 3.03 and 2 at 3.16 Å) [SrP₆ octahedron, angles 76 to 104°]", "Sr2": "6 P at 3.00 to 3.48 Å and 1 Ga at 3.43 Å [SrP₆ octahedron, uneven bonds, angles 77 to 107°]", "Ga": "4 P at 2.38 to 2.45 Å [GaP₄ tetrahedron, angles 101 to 119°]", "P1": "2 Ga at 2.44 and 2.45 Å (79° apart) and 5 Sr at 3.13 to 3.48 Å", "P2": "2 Ga at 2.38 and 2.40 Å (120° apart) and 4 Sr (1 at 3.00, 1 at 3.01 and 2 at 3.03 Å)"}, "shortest_distances_of_other_pairs_Å": {"Ga–Ga": 3.11, "Sr–Sr": 3.74}, "lowest_mixture_of_other_formulas": [{"formula": "Sr3GaP3", "space_group": "Cmce", "share_of_atoms": 0.778, "formation_energy_eV_per_atom": -1.187}, {"formula": "GaP", "space_group": "F-43m", "share_of_atoms": 0.222, "formation_energy_eV_per_atom": -0.526, "structure_is_from": "the Materials Project"}], "energy_above_that_mixture_meV_per_atom": -13}, "measured": ["Measured: density 3.931 g/cm³ (monoclinic, single crystal, 200 K, X-ray density)."], "notes_on_the_results": {"notes": ["Through its 6 P, Sr1 shares faces with 2 Sr, edges with 2 Sr and 4 Ga, and corners with 10 Sr (Sr–P–Sr 118 to 149°) and 4 Ga. Through its 6 P, Sr2 shares a face with 1 Sr, edges with 6 Sr and 3 Ga, and corners with 7 Sr (Sr–P–Sr 118 to 163°) and 6 Ga. Through its 4 P, Ga shares edges with 5 Sr and 1 Ga, and corners with 8 Sr and 2 Ga (Ga–P–Ga 120°).", "The formation energy is relative to fcc Sr (ferromagnetic in r²SCAN, unlike the real metal; the moments lower that metal by about 8 meV per Sr atom), α-Ga and black P (measured enthalpies usually start from red P or else from white P, which lies higher).", "Learned potentials relaxed some other structures of this formula and put them higher, and DFT didn't calculate them, so one may still be lower. The nearest is in space group Pnnm, and is estimated to lie about 30 meV per atom higher.", "The relaxed crystal is itself among the listed phases, one from the Materials Project, and the Materials Project or the COD lists a sample in its space group.", "No moments survive from a start with parallel spins.", "The band gap is indirect, from Γ to a point near k = (0.39, 0, 0.01). At their nearest, the two edges' k-points lie 0.19 Å⁻¹ apart. The least direct gap lies at a point near k = (0.22, 0, 0.01). Here k is in the reciprocal axes of the conventional cell."]}, "run_times": {"relaxation_and_ground_state": ["r²SCAN single point (18 atoms, 24 k-points, spin-polarised): 17 s on 4 vCPUs (AMD EPYC).", "r²SCAN single point (18 atoms, 90 k-points): 11 s on 16 vCPUs (AMD EPYC).", "r²SCAN relaxation (18 atoms, 24 k-points, 4 steps): 9 s on 16 vCPUs (AMD EPYC).", "r²SCAN single point with band energies, 2 runs (18 atoms, 24 k-points): 7 s (bands at 40 k-points) and 11 s (bands at 65 k-points) on 16 vCPUs (AMD EPYC).", "r²SCAN single point with band energies, 3 runs (18 atoms, 24 k-points, bands at 15 k-points): 15 to 16 s each on 4 vCPUs (AMD EPYC), summing to 47 s.", "Together these used 14 vCPU-minutes."]}}